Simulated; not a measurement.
{"formula": "Au3In2Ge", "space_group": "Cmc2_1", "property": "orbital make-up of the electronic states", "method": {"name": "r²SCAN, with Löwdin's projections of the states", "program": "our DFT code", "known_error": "In our tests on 61 crystals, our DFT code and VASP agreed within 0.05 eV on a centre and 1 point on a share nine times in ten, but another choice of orbitals often changes a share by 10 to 60% of itself, and typically moves a centre by 0.1 eV, or by 0.3 for an early metal's d and 0.7 for a metal's p."}, "notes": ["Our DFT code projects the states on free atoms' orbitals, made orthogonal by Löwdin's method, and our own script averages over energy, so counts and shares are approximate.", "A shell's centre is the mean energy of the middle 80% of its filled states, over all its element's atoms, and its marks are the means around their 10% and 90% points. Its count includes its share of the bonds, so a formally empty shell has one too.", "Energies are from the Fermi level, and states are counted down to −12 eV, or −17 for In 5s, In 5p, Ge 4s and Ge 4p. A shell may have gaps between its marks, so its centre is a mean and needn't be a level. Weight in a distant band can pull a mark far out, and the centre too.", "Densities of states are of both spins, and are converged to about 5%, except beside narrow peaks and in dips. Those at the Fermi level are averaged over about 0.1 eV, so beside a steep edge they take in its tail.", "The rest of the states lies in shells that aren't named, such as most elements' outer s, or in no orbital, as between the atoms. Most metals' empty p shells aren't projected on, so their neighbours' counts and shares take in part of that weight.", "These states are calculated without spin–orbit coupling, which would split Au 5d and In 5p."], "values": {"filled_shells": {"Au 5d": {"electrons_per_atom": 9.6, "centre_eV": -4.9, "lower_mark_eV": -6.1, "upper_mark_eV": -3.6}, "In 5s": {"electrons_per_atom": 1.4, "centre_eV": -5.12, "lower_mark_eV": -8.3, "upper_mark_eV": -0.9}, "In 5p": {"electrons_per_atom": 1.9, "centre_eV": -3.99, "lower_mark_eV": -8.0, "upper_mark_eV": -0.6}, "Ge 4s": {"electrons_per_atom": 1.7, "centre_eV": -8.25, "lower_mark_eV": -10.7, "upper_mark_eV": -1.9}, "Ge 4p": {"electrons_per_atom": 2.7, "centre_eV": -3.83, "lower_mark_eV": -7.0, "upper_mark_eV": -0.5}}, "states_at_the_fermi_level_per_eV_per_atom": 0.37, "mean_states_per_eV_per_atom_in_ranges_from_the_fermi_level": {"−1.5 to 0 eV": 0.35, "−0.3 to 0 eV": 0.35, "0 to 0.3 eV": 0.39, "0 to 1.5 eV": 0.4}, "shares_at_the_fermi_level_percent": {"In 5p": 32, "Ge 4p": 25, "In 5s": 13, "Au 5d": 12, "Ge 4s": 3, "the rest": 15}, "states_at_the_fermi_level_per_eV_per_atom_of_its_element": {"Au 5d": 0.088, "In 5s": 0.14, "In 5p": 0.36, "Ge 4s": 0.068, "Ge 4p": 0.55}}, "structure": {"cell": {"a": 15.908, "b": 5.654, "c": 5.61}, "sites": [["Au", "4a", 0, 0.2307, 0], ["Au", "8b", 0.1448, 0.2259, 0.3451], ["In", "8b", 0.1777, 0.2717, 0.8461], ["Ge", "4a", 0, 0.3007, 0.537]], "relaxed_in": "r²SCAN", "starting_structure": "a calculated one from the Alexandria database"}, "ground_state": {"method": "r²SCAN", "program": "our DFT code", "energy_above_hull_meV_per_atom": 94, "magnetic_order": "none"}, "notes_on_the_results": {"notes": ["Within 1.5 eV of the Fermi level the density of states, per eV and atom and averaged over about 0.1 eV, is highest (0.47) at +1.15 eV. Within 1.5 eV of the Fermi level it is lowest (0.33) at −0.30 eV."]}, "run_times": {"this_property": ["Our DFT code, r²SCAN single point with density of states (12 atoms, 7×7×7 k-mesh, 2,028-point k-mesh for the density of states): 2.3 min on 16 vCPUs (Intel Xeon)."]}}